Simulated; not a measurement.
{"formula": "SrMgCu2Ga2", "space_group": "P-3m1", "property": "Bader charges", "method": {"name": "r²SCAN, with Bader's analysis of the density", "program": "our DFT code", "known_error": "In our tests on over 100 crystals, our DFT code's and VASP's mean charges of an element differed by 0.01 e in the median, and by about 0.3 e at most, in perchlorates, where our DFT code's match a calculation with all the electrons."}, "notes": ["A Bader charge is not an oxidation state: in a salt it's usually smaller, and in an alloy it also counts how the atoms share the space.", "Our own script averages the atoms' charges, and gives any maximum of the density on a bond between two like atoms of a non-metal or metalloid to those atoms.", "Electrons between the atoms, as in an electride, count as an atom's unless the density has a maximum there."], "structure": {"cell": {"a": 4.288, "c": 7.347}, "sites": [["Sr", "1a", 0, 0, 0], ["Mg", "1b", 0, 0, 0.5], ["Cu", "2d", "1/3", "2/3", 0.3353], ["Ga", "2d", "1/3", "2/3", 0.6935]], "relaxed_in": "r²SCAN", "starting_structure": "a calculated one from the Alexandria database"}, "values": {"mean_charges_e": {"Sr": 1.39, "Mg": 1.59, "Cu": -0.83, "Ga": -0.66}, "mean_basin_volumes_Å3": {"Sr": 20.6, "Mg": 5.8, "Cu": 21.1, "Ga": 24.2}}, "ground_state": {"method": "r²SCAN", "program": "our DFT code", "energy_above_hull_meV_per_atom": 32, "magnetic_order": "none"}, "run_times": {"this_property": ["Our DFT code, r²SCAN single point with Bader charges (6 atoms, 972 k-points): 20 s on 4 vCPUs (AMD EPYC)."]}}